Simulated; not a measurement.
{"formula": "Fr2NaAmI6", "space_group": "Fm-3m", "property": "magnetic ground state among collinear orders", "method": {"name": "r²SCAN+rVV10", "program": "dft", "known_error": "On compounds of Ce, Yb and the actinides in our tests, it told rightly whether a magnet has a net moment or is an antiferromagnet in 29 of 41, and gave moments to 30 of 43 that have no magnetic order."}, "notes": ["The moments are spins alone, and a site's is that within a sphere whose radius is about 0.4 of its atom's shortest bond.", "The values with spin–orbit coupling rest on a further run, with no atom moved and the spins started along c. All the others leave it out.", "Nearly all the compounds of Am and Fr from which the hull is built are copies of like elements' compounds, so a missing competing phase is likelier than usual.", "A partly filled 5f shell has several states in r²SCAN, and a calculation can end in one that is up to 0.1 eV per atom above the lowest, with another gap and another ranking of the magnetic orders. In our tests against measurement, r²SCAN bound trivalent americium too weakly, by about 0.8 eV for each Am atom, and tetravalent by 0.4. So it can make americium divalent where it really isn't.", "The moments on americium are the spins alone, without the orbital moment. In trivalent americium, the usual kind, the orbital moment cancels the spin, so americium may really have no moment.", "r²SCAN puts the filled 5f levels of americium too high and the empty ones too low, so the real gap may be much wider than r²SCAN's, as it was by 1.5 to 2 eV in our tests of three dioxides."], "caution": "Some of these results are doubtful; see the notes after them.", "values": {"magnetic_order": "ferromagnetic", "kind_of_order_is_decided_in_this_method": false, "net_moment_μB_per_formula_unit": 6.0, "magnetisation_T": 0.15, "site_moments_μB": {"Am": 6.0, "I": -0.03}, "with_spin_orbit": {"sizes_of_spin_moments_μB": {"Am": 5.8}, "net_spin_moment_μB_per_formula_unit": 5.86}, "without_it_on_the_same_k_points": {"sizes_of_spin_moments_μB": {"Am": 6.0}, "net_spin_moment_μB_per_formula_unit": 6.0}, "list_of_orders_from_another_structure_or_filling": [{"order": "parallel spins", "energy_meV_per_magnetic_atom": 0}, {"order": "spins opposed in 1/3 of the Am–Am pairs at 8.60 Å", "energy_meV_per_magnetic_atom": 0.4}, {"order": "spins opposed in all of the Am–Am pairs at 8.60 Å", "energy_meV_per_magnetic_atom": 2.0}]}, "structure": {"cell": {"a": 12.243}, "sites": [["Fr", "8c", 0.25, 0.25, 0.25], ["Na", "4a", 0, 0, 0], ["Am", "4b", 0.5, 0.5, 0.5], ["I", "24e", 0.2503, 0, 0]], "relaxed_in": "r²SCAN+rVV10", "starting_structure": "a guess, made by putting other elements into another crystal's structure, with its cell estimated from like compounds, by learned potentials and a fit to DFT's volumes"}, "ground_state": {"method": "r²SCAN+rVV10", "program": "dft", "energy_above_hull_meV_per_atom": 5}, "notes_on_the_results": {"notes": ["By their coarse meshes of k-points, the list's energies can be several meV off.", "The runs in the list of orders had another structure, spin state or filling of the orbitals than the ground state, so their energies don't measure the coupling of its spins.", "The magnetic order is undecided, since the lowest states are too close to rank with confidence. One of them has opposed spins and no net moment, and the values are for another. The spins lie 8.6 Å or more apart and hardly couple, so they would be paramagnetic at all but the lowest temperatures.", "This is the lowest state found from ten collinear starts. The list's distances and energies, per Am, are from rougher runs with fewer k-points, on one structure close to the final one. With the two compared states relaxed and with the full k-points, the best other state lies 0.3 meV per Am higher.", "Parallel spins gain 123 meV per Am on leaving the crystal's symmetry, under which the electrons share a degenerate level's orbitals equally. That comes from filling some of those orbitals rather than others, together with the distortion, and mostly from the filling if the atoms hardly move.", "Spin–orbit coupling, which the search of orders leaves out, splits an f shell's levels by itself, so the real crystal may gain nothing by distorting.", "A distortion to a lower symmetry strains the crystal by up to 1.4% and shifts atoms by up to 0.02 Å, which is averaged out in the structure that is given."]}}